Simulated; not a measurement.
{"formula": "Y2Ni3IrGa4", "space_group": "P-4m2", "property": "electric field gradients and quadrupole couplings", "method": {"name": "r²SCAN", "program": "our DFT code", "known_error": "These runs use's own PAW data, which differ from the ground state's."}, "notes": ["The gradients are for atoms at rest. Vzz is the tensor's principal value of largest size. A coupling is the size of eQVzz/h, for the isotope's tabulated quadrupole moment Q (Stone, IAEA, INDC(NDS)-0833, 2021). A site's number counts its element's sites in the structure's order.", "Spin–orbit coupling is left out, which can move the gradients at and beside Ir. In our tests it moved some heavy elements' by next to nothing, and Bi's in Bi₂Se₃ by over half."], "caution": "Some of these results are doubtful; see the notes after them.", "values": {"sites": {"Y": {"Vzz_1e21_V_per_m2": 1.45, "asymmetry": 0.87}, "Ni1": {"Vzz_1e21_V_per_m2": -0.04}, "Ni2": {"Vzz_1e21_V_per_m2": null}, "Ir": {"Vzz_1e21_V_per_m2": 6.43, "asymmetry": 0.0, "Vzz_axis": "along c", "isotope": "191Ir", "quadrupole_coupling_size_MHz": 127, "highest_NQR_line_MHz": 63.4}, "Ga1": {"Vzz_1e21_V_per_m2": -2.86, "asymmetry": 0.0, "isotope": "69Ga", "quadrupole_coupling_size_MHz": 11.8, "highest_NQR_line_MHz": 5.92}, "Ga2": {"Vzz_1e21_V_per_m2": -2.34, "asymmetry": 0.0, "isotope": "69Ga", "quadrupole_coupling_size_MHz": 9.68, "highest_NQR_line_MHz": 4.84}, "Ga3": {"Vzz_1e21_V_per_m2": 4.56, "asymmetry": 0.22, "isotope": "69Ga", "quadrupole_coupling_size_MHz": 18.9, "highest_NQR_line_MHz": 9.51}}}, "structure": {"cell": {"a": 4.071, "c": 9.878}, "sites": [["Y", "2g", 0, 0.5, 0.2508], ["Ni", "1a", 0, 0, 0], ["Ni", "2g", 0, 0.5, 0.6277], ["Ir", "1b", 0.5, 0.5, 0], ["Ga", "1c", 0.5, 0.5, 0.5], ["Ga", "1d", 0, 0, 0.5], ["Ga", "2g", 0, 0.5, 0.8635]], "relaxed_in": "r²SCAN", "starting_structure": "a calculated one from the Alexandria database"}, "ground_state": {"method": "r²SCAN", "program": "our DFT code", "energy_above_hull_meV_per_atom": 19, "magnetic_order": "none"}, "notes_on_the_results": {"notes": ["In 10²¹ V/m², Vzz comes out as −0.13 (asymmetry 0.69) at Ni2. That isn't given as a value, since it changes much with the k-points.", "By Löwdin's projections in our DFT code, Ir's d orbitals hold 8.12 electrons, and dxy + dx²−y² − (dxz + dyz)/2 − dz² is −0.07, with z along the axis of Vzz. These counts move charge from anions to cations, so they compare only between sites with like neighbours, and to about 0.03 electron. A positive imbalance makes Vzz more positive, but uneven p orbitals, which aren't counted, often outweigh it.", "The gradient at Ir is less sure than the known error says.", "The gradient at Ni1 is less sure than the known error says. In our repeats of gradients over 0.3 × 10²¹ V/m² that passed our other checks, our DFT code's and VASP's sizes differed by over a quarter at 17 of 48 sites of Ni, against 4% of the sites of most other elements.", "At Y, Ni1, Ga1, Ga2 and Ga3, a coarser mesh of k-points may change the gradient by up to a quarter, or by 0.04 × 10²¹ V/m² where it is small.", "At Ni1 the asymmetry comes out as 0.00, and 61Ni's coupling and highest NQR line as 0.154 and 0.077 MHz. Only Vzz is given as a value, and it shows only that the gradient is near zero, since in a metal so small a one may be mostly the k-mesh's noise.", "Where the asymmetry is near 1, Vzz's sign and axis say little."]}, "run_times": {"this_property": ["Our DFT code, r²SCAN single point with electric field gradients (10 atoms, 2,352 k-points): 3.6 min on 4 vCPUs (Intel Xeon).", "Our DFT code, r²SCAN single point with electric field gradients on a coarser k-mesh as a check (10 atoms, 1,152 k-points): 37 s on 4 vCPUs (Intel Xeon).", "Our DFT code, r²SCAN single point (10 atoms, 576 k-points): 60 s on 4 vCPUs (AMD EPYC).", "Together these used 21 vCPU-minutes."]}}